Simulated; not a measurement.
{"formula": "AgBiCr2O8", "space_group": "I-4", "property": "infrared spectrum", "method": {"name": "r²SCAN, from the harmonic vibrations at Γ and the Born charges", "program": "dft", "known_error": "In our tests of r²SCAN on 200 measured infrared and Raman lines of 41 crystals, half of the frequencies were within 1.6% and nine in ten within 7%, soft ones worst, but no intensity was compared with a measurement."}, "notes": ["By symmetry, the optical modes are 6A, seen in Raman spectra alone; and 9B + 9E, seen in both Raman and infrared spectra.", "Only a few kinds of bond are examined in naming a mode's motion, so it may also stretch others.", "The lines are at their harmonic, transverse frequencies, and a negative one is imaginary. Stability away from Γ wasn't calculated. Intensities are areas, averaged over directions and for a mole of the formula as it's written. A relative one has the largest as 100, and is null where symmetry forbids the line. Brackets give the direction of the field that is absorbed. Only the main shares of the kinetic energy are given.", "The values leave out spin–orbit coupling.", "The remaining notes are on the crystal's structure and ground state.", "The gap in r²SCAN is typically 20 to 30% too narrow, by our tests.", "With spin–orbit coupling a gap in r²SCAN is usually too narrow, so it needn't be nearer the real one than the gap without."], "caution": "Some of these results are doubtful; see the notes after them.", "values": {"infrared_active_lines": 18, "strongest_line_cm-1": null, "as_calculated_for_the_unstable_structure": {"strongest_line_cm-1": 840, "its_intensity_km_per_mol": 4313, "total_intensity_km_per_mol": 13245, "highest_polar_longitudinal_frequency_cm-1": 935, "lines": [{"frequency_cm-1": -24, "symmetry": "B (∥ c)", "relative_intensity": 13, "raman_active": true, "kinetic_energy": "Bi 52%, O 29%, Cr 19%", "motion": "stretches Bi–O"}, {"frequency_cm-1": 42, "symmetry": "E (⊥ c)", "relative_intensity": 28, "raman_active": true, "kinetic_energy": "Bi 49%, O 30%", "motion": "stretches Bi–O"}, {"frequency_cm-1": 89, "symmetry": "E (⊥ c)", "relative_intensity": 12, "raman_active": true, "kinetic_energy": "Ag 63%, O 24%"}, {"frequency_cm-1": 98, "symmetry": "B (∥ c)", "relative_intensity": 0, "raman_active": true, "kinetic_energy": "Ag 71%"}, {"frequency_cm-1": 122, "symmetry": "E (⊥ c)", "relative_intensity": 0, "raman_active": true, "kinetic_energy": "O 86%", "motion": "turns CrO₄ groups"}, {"frequency_cm-1": 147, "symmetry": "E (⊥ c)", "relative_intensity": 0, "raman_active": true, "kinetic_energy": "O 66%, Cr 28%", "motion": "shifts CrO₄ groups"}, {"frequency_cm-1": 154, "symmetry": "B (∥ c)", "relative_intensity": 0, "raman_active": true, "kinetic_energy": "Cr 53%, O 38%", "motion": "shifts CrO₄ groups"}, {"frequency_cm-1": 195, "symmetry": "A", "relative_intensity": null, "raman_active": true, "kinetic_energy": "O 100%", "motion": "turns CrO₄ groups"}, {"frequency_cm-1": 223, "symmetry": "E (⊥ c)", "relative_intensity": 2, "raman_active": true, "kinetic_energy": "O 80%, Cr 19%", "motion": "turns CrO₄ groups"}, {"frequency_cm-1": 264, "symmetry": "A", "relative_intensity": null, "raman_active": true, "kinetic_energy": "O 100%", "motion": "turns CrO₄ groups"}, {"frequency_cm-1": 321, "symmetry": "B (∥ c)", "relative_intensity": 1, "raman_active": true, "kinetic_energy": "O 80%, Cr 20%", "motion": "bends CrO₄ groups"}, {"frequency_cm-1": 351, "symmetry": "A", "relative_intensity": null, "raman_active": true, "kinetic_energy": "O 100%", "motion": "bends CrO₄ groups"}, {"frequency_cm-1": 352, "symmetry": "B (∥ c)", "relative_intensity": 0, "raman_active": true, "kinetic_energy": "O 98%", "motion": "bends CrO₄ groups"}, {"frequency_cm-1": 363, "symmetry": "E (⊥ c)", "relative_intensity": 1, "raman_active": true, "kinetic_energy": "O 79%, Cr 21%", "motion": "bends CrO₄ groups"}, {"frequency_cm-1": 390, "symmetry": "B (∥ c)", "relative_intensity": 0, "raman_active": true, "kinetic_energy": "O 95%", "motion": "bends CrO₄ groups"}, {"frequency_cm-1": 408, "symmetry": "A", "relative_intensity": null, "raman_active": true, "kinetic_energy": "O 100%", "motion": "bends CrO₄ groups"}, {"frequency_cm-1": 415, "symmetry": "E (⊥ c)", "relative_intensity": 4, "raman_active": true, "kinetic_energy": "O 88%", "motion": "bends CrO₄ groups"}, {"frequency_cm-1": 426, "symmetry": "B (∥ c)", "relative_intensity": 0, "raman_active": true, "kinetic_energy": "O 97%", "motion": "bends CrO₄ groups"}, {"frequency_cm-1": 805, "symmetry": "E (⊥ c)", "relative_intensity": 74, "raman_active": true, "kinetic_energy": "O 60%, Cr 40%", "motion": "stretches Cr–O antisymmetrically"}, {"frequency_cm-1": 819, "symmetry": "B (∥ c)", "relative_intensity": 67, "raman_active": true, "kinetic_energy": "O 66%, Cr 34%", "motion": "stretches Cr–O antisymmetrically"}, {"frequency_cm-1": 840, "symmetry": "E (⊥ c)", "relative_intensity": 100, "raman_active": true, "kinetic_energy": "O 64%, Cr 36%", "motion": "stretches Cr–O antisymmetrically"}, {"frequency_cm-1": 852, "symmetry": "A", "relative_intensity": null, "raman_active": true, "kinetic_energy": "O 100%", "motion": "stretches Cr–O symmetrically"}, {"frequency_cm-1": 868, "symmetry": "A", "relative_intensity": null, "raman_active": true, "kinetic_energy": "O 100%", "motion": "stretches Cr–O symmetrically"}, {"frequency_cm-1": 871, "symmetry": "B (∥ c)", "relative_intensity": 0, "raman_active": true, "kinetic_energy": "O 65%, Cr 35%", "motion": "stretches Cr–O antisymmetrically"}]}}, "structure": {"cell": {"a": 5.069, "c": 11.626}, "sites": [["Ag", "2a", 0, 0, 0], ["Bi", "2c", 0, 0.5, 0.25], ["Cr", "2b", 0, 0, 0.5], ["Cr", "2d", 0, 0.5, 0.75], ["O", "8g", 0.1232, 0.2398, 0.4201], ["O", "8g", 0.1295, 0.7435, 0.8259]], "relaxed_in": "r²SCAN", "starting_structure": "a measured one from the Crystallography Open Database"}, "ground_state": {"method": "r²SCAN", "program": "dft", "energy_above_hull_meV_per_atom": 0, "magnetic_order": "none"}, "notes_on_the_results": {"notes": ["No line or strength counts as a value, since the structure is unstable.", "The Born charges, as means over directions and each element's atoms, are 1.20 for Ag, 6.27 for Bi, 4.33 for Cr and −2.02 for O. A line's dipole needn't follow from the mean Born charges, since their principal values run from 2.96 to 5.17 for Cr and from −4.51 to −0.59 for O.", "An imaginary frequency means that in r²SCAN the crystal would distort along that vibration. Moving the atoms along the vibration at 24i cm⁻¹ would lower the space group to C2."]}, "run_times": {"this_property": ["r²SCAN DFPT Γ-point phonons, permittivity and Born charges with their ground state (12 atoms, 128 k-points, further k-points of its own for the field's response): 30 s on 16 vCPUs (AMD EPYC).", "r²SCAN DFPT Γ-point phonons with their ground state (12 atoms, 432 k-points): 62 s on 16 vCPUs (AMD EPYC).", "Together these used 25 vCPU-minutes."]}}